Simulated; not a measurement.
{"formula": "Ba6NSe2I3", "space_group": "C2/m", "property": "electric field gradients and quadrupole couplings", "method": {"name": "r²SCAN+rVV10", "program": "dft", "known_error": "In our tests on 74 crystals, 83 quadrupole couplings of various elements lay typically 10% from the measured ones, and within 25% four times in five, though small ones can be far off."}, "notes": ["The gradients are for atoms at rest. Vzz is the tensor's principal value of largest size. A coupling is the size of eQVzz/h, for the isotope's tabulated quadrupole moment Q (Stone, IAEA, INDC(NDS)-0833, 2021). A site's number counts its element's sites in the structure's order.", "Spin–orbit coupling is left out, which can move the gradients at and beside I. In our tests it moved some heavy elements' by next to nothing, and Bi's in Bi₂Se₃ by over half."], "caution": "Some of these results are doubtful; see the notes after them.", "values": {"sites": {"Ba1": {"Vzz_1e21_V_per_m2": -2.41, "asymmetry": 0.2, "isotope": "137Ba", "quadrupole_coupling_size_MHz": 13.8, "highest_NQR_line_MHz": 6.93}, "Ba2": {"Vzz_1e21_V_per_m2": -3.68, "asymmetry": 0.26, "isotope": "137Ba", "quadrupole_coupling_size_MHz": 21.0, "highest_NQR_line_MHz": 10.6}, "N": {"Vzz_1e21_V_per_m2": 0.72, "asymmetry": 0.33, "isotope": "14N", "quadrupole_coupling_size_MHz": 0.357, "highest_NQR_line_MHz": 0.297}, "Se": {"Vzz_1e21_V_per_m2": 0.9, "asymmetry": 0.13}, "I1": {"Vzz_1e21_V_per_m2": -6.71, "asymmetry": 0.44, "Vzz_axis": "along b", "isotope": "127I", "quadrupole_coupling_size_MHz": 112, "highest_NQR_line_MHz": 32.3}, "I2": {"Vzz_1e21_V_per_m2": 4.63, "asymmetry": 0.88, "Vzz_axis": "at 45° to its shortest bond (to Ba)", "isotope": "127I", "quadrupole_coupling_size_MHz": 77.0, "highest_NQR_line_MHz": 20.8}}}, "structure": {"cell": {"a": 7.907, "b": 13.632, "c": 8.479, "beta": 107.95}, "sites": [["Ba", "4i", 0.2305, 0, 0.7936], ["Ba", "8j", 0.2131, 0.1482, 0.196], ["N", "2a", 0, 0, 0], ["Se", "4g", 0, 0.335, 0], ["I", "2d", 0, 0.5, 0.5], ["I", "4h", 0, 0.1787, 0.5]], "relaxed_in": "r²SCAN+rVV10", "starting_structure": "a calculated one from the Alexandria database"}, "ground_state": {"method": "r²SCAN+rVV10", "program": "dft", "energy_above_hull_meV_per_atom": 26, "magnetic_order": "none"}, "notes_on_the_results": {"notes": ["By Löwdin's projections, I1's p orbital along the axis of Vzz holds 1.79 electrons, and the two across it 1.74 each on average; I2's p orbital along the axis of Vzz holds 1.73 electrons, and the two across it 1.78 each on average. These counts move charge from anions to cations, so they compare only between sites with like neighbours, and to about 0.03 electron. In our tests an imbalance of under 0.2 electron followed the gradient poorly.", "At Ba1, Ba2, N and Se, a coarser mesh of k-points may change the gradient by up to a quarter, or by 0.04 × 10²¹ V/m² where it is small.", "Where the asymmetry is near 1, Vzz's sign and axis say little."]}, "run_times": {"this_property": ["r²SCAN+rVV10 single point with electric field gradients, 2 runs (12 atoms): 19 s (192 k-points) and 47 s (448 k-points) on 16 vCPUs (Intel Xeon).", "r²SCAN+rVV10 single point (12 atoms, 192 k-points): 32 s on 16 vCPUs (Intel Xeon).", "Together these used 26 vCPU-minutes."]}}